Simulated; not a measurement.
{"formula": "Sc4BiSb2", "space_group": "I-42d", "property": "magnetic ground state among collinear orders", "method": {"name": "r²SCAN", "program": "dft", "known_error": "On metals with no moment on V to Ni or in an f shell in our tests, it told rightly whether a magnet has a net moment or is an antiferromagnet in 4 of 7, gave moments to 7 of 18 that have no magnetic order, and made weak magnets' moments several times too large. Its competing phases and elements may have used any of our builds. Put on one zero, their energies agreed within 0.13 meV per atom in nine of ten, but about one magnetic run in fifty ended in another state."}, "notes": ["The moments are spins alone, and a site's is that within a sphere whose radius is about 0.4 of its atom's shortest bond.", "The values with spin–orbit coupling rest on a further run, with no atom moved and the spins started along c. All the others leave it out.", "The polarisation is averaged over about 0.1 eV.", "r²SCAN can give a metal moments that are too large, or that the real one lacks, and can choose the wrong order."], "caution": "Some of these results are doubtful; see the notes after them.", "structure": {"cell": {"a": 8.782, "c": 8.779}, "sites": [["Sc", "16e", 0.0799, 0.1694, 0.3014], ["Bi", "4a", 0, 0, 0], ["Sb", "8d", 0.373, 0.25, 0.125]], "relaxed_in": "r²SCAN", "starting_structure": "a calculated one from the Alexandria database"}, "values": {"magnetic_order": "ferromagnetic", "kind_of_order_is_decided_in_this_method": true, "net_moment_μB_per_formula_unit": 2.97, "magnetisation_T": 0.2, "site_moments_μB": {"Sc": 0.49, "Bi": -0.05, "Sb": -0.06}, "spin_polarisation_at_fermi_level_percent": 64, "with_spin_orbit": {"sizes_of_spin_moments_μB": {"Sc": 0.5}, "net_spin_moment_μB_per_formula_unit": 2.99}, "without_it_on_the_same_k_points": {"sizes_of_spin_moments_μB": {"Sc": 0.49}, "net_spin_moment_μB_per_formula_unit": 2.98}, "list_of_orders": [{"order": "parallel spins", "energy_meV_per_magnetic_atom": 0}, {"order": "spins opposed in 1/3 of the Sc–Sc pairs at 3.29 Å and none at 3.80 Å (0.3 μB on only 3/4 of the Sc)", "energy_meV_per_magnetic_atom": 32}, {"order": "spins opposed in none of the Sc–Sc pairs at 3.29 Å and all at 3.80 Å (0.2 μB on Sc)", "energy_meV_per_magnetic_atom": 40}, {"order": "spins opposed in all of the Sc–Sc pairs at 3.29 Å and half at 3.80 Å (0.2 μB on Sc)", "energy_meV_per_magnetic_atom": 40}]}, "ground_state": {"method": "r²SCAN", "program": "dft", "energy_above_hull_meV_per_atom": 32}, "notes_on_the_results": {"notes": ["By their coarse meshes of k-points, the list's energies can be several meV off.", "This is the lowest state found from 12 collinear starts. The list's distances and energies, per Sc, are from rougher runs with fewer k-points, on the structure relaxed from parallel spins. With the two compared states relaxed and with the full k-points, the best other state lies 27 meV per Sc higher. The list leaves out the state without moments, which lies at +43.", "The minority spin has a gap of 0.47 eV, with the Fermi level within 0.05 eV of its upper edge."]}}